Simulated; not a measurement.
{"formula": "Ba4SrIr", "space_group": "C2/c", "property": "magnetic ground state among collinear orders", "method": {"name": "r²SCAN", "program": "dft", "known_error": "On metals with no moment on V to Ni or in an f shell in our tests, it told rightly whether a magnet has a net moment or is an antiferromagnet in 4 of 7, gave moments to 7 of 18 that have no magnetic order, and made weak magnets' moments several times too large. Its competing phases and elements may have used any of our builds. Put on one zero, their energies agreed within 0.13 meV per atom in nine of ten, but about one magnetic run in fifty ended in another state."}, "notes": ["The moments are spins alone, and a site's is that within a sphere whose radius is about 0.4 of its atom's shortest bond.", "The values with spin–orbit coupling rest on a further run, with no atom moved and the spins started along c. All the others leave it out.", "r²SCAN can give a metal moments that are too large, or that the real one lacks, and can choose the wrong order."], "caution": "Some of these results are doubtful; see the notes after them.", "values": {"magnetic_order": "ferromagnetic", "kind_of_order_is_decided_in_this_method": false, "net_moment_μB_per_formula_unit": 0.61, "magnetisation_T": 0.022, "site_moments_μB": {"Ir": 0.03}, "spin_polarisation_at_fermi_level_percent": -9, "with_spin_orbit": {"net_spin_moment_μB_per_formula_unit": 0.56}, "without_it_on_the_same_k_points": {"net_spin_moment_μB_per_formula_unit": 0.58}, "list_of_orders": [{"order": "parallel spins", "energy_meV_per_magnetic_atom": 0}, {"order": "no moments", "energy_meV_per_magnetic_atom": 64}]}, "structure": {"cell": {"a": 20.118, "b": 7.787, "c": 8.498, "beta": 106.56}, "sites": [["Ba", "8f", 0.108, 0.1038, 0.9506], ["Ba", "8f", 0.2016, 0.4306, 0.6612], ["Sr", "4e", 0, 0.4031, 0.25], ["Ir", "4c", 0.25, 0.25, 0]], "relaxed_in": "r²SCAN", "starting_structure": "a calculated one from the Alexandria database"}, "ground_state": {"method": "r²SCAN", "program": "dft", "energy_above_hull_meV_per_atom": 34}, "notes_on_the_results": {"notes": ["A rougher run with slight opposed spins ended close enough in energy to parallel spins that those may not be the lowest, so the kind of order isn't decided.", "By their coarse meshes of k-points, the list's energies can be several meV off.", "The polarisation is averaged over about 0.1 eV, and is negative since it favours the minority spin.", "This is the lowest state found from five collinear starts. The list's distances and energies, per Ir, are from rougher runs with fewer k-points, on the structure relaxed from parallel spins. With the two compared states relaxed and with the full k-points, the best other state lies 63 meV per Ir higher. Most of the moment lies outside the spheres of the atoms that count as magnetic, so these energies aren't couplings between those atoms' spins. One rougher run, whose opposed spins are slight within the atomic spheres, ended 30 meV per Ir above parallel spins, and isn't counted among the other states. So parallel spins may lead by less or not at all."]}}